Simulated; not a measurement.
{"formula": "Bi14O16(SeO4)5", "space_group": "C2", "property": "point defect", "of": {"defect": "O vacancy", "site": ["O", "4c", 0.232, 0.2197, 0.3066]}, "method": {"name": "r²SCAN supercell at one k-point, searched from several starting structures in PBEsol, corrected for its size, and set against HSE06's band edges", "program": "VASP 6.6.1, with our DFT code for the band edges and the permittivity, and pydefect 0.10.1 for the correction", "known_error": "Seven anion vacancies' levels were 0.6 eV from measured ones on average; formation energies were 0.5 eV off for Schottky and Frenkel pairs, nearly all in halides, and a like calculation of neutral oxygen vacancies was 0.8 eV off."}, "notes": ["In such a compound of Bi, HSE06's gap may be too wide as well as too narrow, and the levels' depths err with it. The edges' error also passes into the formation energies of charged states, and of those with a shallow or localised carrier.", "The remaining notes are on the crystal's structure and ground state.", "With spin–orbit coupling a gap in r²SCAN is usually too narrow, so it needn't be nearer the real one than the gap without."], "caution": "Some of these results are doubtful; see the notes after them.", "values": {"host_band_gap_eV": 3.86, "stable_charges": [2, 1, 0], "further_charges_may_be_stable": true, "transition_levels": [{"charges": "+2/+1", "above_valence_band_eV": 2.51, "below_conduction_band_eV": 1.35}, {"charges": "+1/0", "above_valence_band_eV": 2.79, "below_conduction_band_eV": 1.07}], "formation_energy_with_fermi_level_at_valence_band_top_eV": {"+2": -1.93, "+1": 0.58, "0": 3.37}, "formation_energy_with_fermi_level_in_mid_gap_eV": 1.93, "growth_for_these_energies": {"chemical_potentials_from_elements_at_0_K_eV": {"O": -0.29}, "in_equilibrium_with": ["solid Bi₁₀O₁₂(SeO₄)₃ (structure by analogy)", "solid Bi₂O₂(SeO₃) from the Materials Project"]}, "unpaired_electrons": {"+2": 0, "+1": 1, "0": 0}}, "structure": {"cell": {"a": 35.095, "b": 5.72, "c": 8.316, "beta": 101.44}, "sites": [["Bi", "4c", 0.0262, 0.0028, 0.3217], ["Bi", "4c", 0.0513, 0.499, 0.6129], ["Bi", "4c", 0.1021, 0.4945, 0.2621], ["Bi", "4c", 0.1314, 0.9895, 0.5538], ["Bi", "4c", 0.1788, 0.0031, 0.2172], ["Bi", "4c", 0.2107, 0.5707, 0.5323], ["Bi", "4c", 0.2441, 0, 0.8178], ["Se", "2a", 0, 0.4949, 0], ["Se", "4c", 0.0796, 0.0038, 0.938], ["Se", "4c", 0.1682, 0.5238, 0.893], ["O", "2b", 0, 0.2317, 0.5], ["O", "2b", 0, 0.7249, 0.5], ["O", "4c", 0.0132, 0.3366, 0.8538], ["O", "4c", 0.0356, 0.6575, 0.1016], ["O", "4c", 0.0443, 0.8658, 0.8116], ["O", "4c", 0.0669, 0.1319, 0.0991], ["O", "4c", 0.0732, 0.2731, 0.4307], ["O", "4c", 0.0778, 0.7592, 0.4444], ["O", "4c", 0.0967, 0.1939, 0.823], ["O", "4c", 0.1139, 0.8183, 0.0203], ["O", "4c", 0.1344, 0.5819, 0.7304], ["O", "4c", 0.1479, 0.2227, 0.3695], ["O", "4c", 0.1519, 0.7395, 0.3828], ["O", "4c", 0.1575, 0.4089, 0.0602], ["O", "4c", 0.1938, 0.7643, 0.9525], ["O", "4c", 0.1997, 0.9244, 0.6181], ["O", "4c", 0.1992, 0.3426, 0.8296], ["O", "4c", 0.2295, 0.7376, 0.3308], ["O", "4c", 0.232, 0.2197, 0.3066]], "relaxed_in": "r²SCAN", "starting_structure": "a guess, made by putting other elements into another crystal's structure, and relaxing or resizing it with learned potentials"}, "ground_state": {"method": "r²SCAN", "program": "our DFT code", "energy_above_hull_meV_per_atom": 0, "magnetic_order": "none"}, "notes_on_the_results": {"notes": ["Charges from +2 to 0 were calculated, in a supercell of 110 atoms whose images lie 10.1 Å apart. There, at one mean-value k-point, away from Γ, VASP relaxed eight defect structures with PBEsol, and then, with r²SCAN, the best at each charge that the defect held. A relaxation stops, often at its first step in the second functional, once it is predicted to gain under 4 meV more in the first or 8 meV in the second, and that gain is counted. One that runs out of steps may have up to 50 meV left. The size correction (after Kumagai and Oba) uses a static permittivity of 22 to 47 by axis. Of three sites it is on the one that is lowest at a charge of +2, by 0.41 and 0.81 eV in PBEsol. Its other charges were started only there, and on another site its levels may differ. Of the 19 sites that O has, only three were calculated.", "Aligned by the mean electrostatic potential, HSE06's valence-band top lies 0.54 eV below r²SCAN's, and its conduction-band bottom 0.29 eV above r²SCAN's, whose gap is 3.03 eV with the supercell's settings. These values leave out spin–orbit coupling, which narrows the ground state's gap by 0.38 eV. Unless it is said below, a deep level stays put while those edges move, so its depth changes by that edge's shift.", "At a charge of +2, its 3 nearest Bi (at first 2.16 to 2.34 Å away) move about 0.35 Å outwards, and its nearest O (at first 2.63 Å away) moves about 0.3 Å inwards. At a charge of +1, with one unpaired electron and 86% of the atoms' spin on two O and one Se, its 3 nearest Bi (at first 2.16 to 2.34 Å away) move about 0.35 Å outwards, and its nearest O (at first 2.63 Å away) moves about 0.15 Å inwards. At a charge of 0, its 3 nearest Bi (at first 2.16 to 2.34 Å away) move by up to 0.4 Å outwards and 0.3 Å inwards, and its nearest O (at first 2.63 Å away) moves about 0.15 Å inwards.", "By these energies the crystal can't form from O₂ at 1000 K and 1 bar (−1.10 eV for O), so the growth that needs the least of that gas is taken, whether or not it is the best.", "At a charge of +1 the defect can capture a hole from the valence-band top, which frees 2.51 eV. Its luminescence isn't settled, since with the atoms held the charge of +2 didn't stay on the defect, so these numbers are only for information. The atoms then move, by 6.9 amu^½ Å in mass-weighted distance, and give 1.92 eV to phonons, so the emission peaks at 0.59 eV. Of that relaxation, 0.18 eV is the correction for the cell's size, mostly for the ions' polarisation beyond it. The motion and its forces are only those within the cell. By the forces that set off that motion, the phonons' mean energy is 35 meV, and so the Huang–Rhys factor is 56. That makes the band 0.61 eV wide at half its height in the cold, and 0.79 eV at 300 K. The two states' parabolas cross 0.05 eV up, which is the classical barrier to capture without light. Any error in HSE06's gap passes into these energies.", "No run was made at a negative charge, since the search stops where PBEsol shows no level of the defect's own for more electrons, so such a state isn't ruled out.", "With the Fermi level less than 0.97 eV above the valence-band top its energy is below zero, so it would form until it had pushed the Fermi level back.", "The remaining notes are on the crystal's structure and ground state.", "The ground state's band edges weren't searched for again with spin–orbit coupling, so its gap with that may be too wide.", "Without spin–orbit coupling, a wide gap in r²SCAN of an oxide of Bi is typically within about 10% of the measured edge of absorption."]}, "run_times": {"this_property": ["Our DFT code, r²SCAN single point (55 atoms, 60 k-points): 39 s on 16 vCPUs (AMD EPYC).", "Our DFT code, HSE06 single point with band energies (55 atoms, 15 k-points, bands at 3 k-points): 7.6 min on 32 vCPUs (AMD EPYC).", "Our DFT code, r²SCAN single point with band energies (55 atoms, 25 k-points, bands at 4 k-points): 28 s on 16 vCPUs (AMD EPYC).", "Our DFT code, r²SCAN DFPT Γ-point phonons, permittivity and Born charges with their ground state (55 atoms, 15 k-points, further k-points of its own for the field's response): 10 min on 16 vCPUs (AMD EPYC).", "Our DFT code, r²SCAN DFPT Γ-point phonons with their ground state (55 atoms, 60 k-points): 51 min on 16 vCPUs (AMD EPYC).", "pydefect, finite-size charge corrections, 10 runs: 2 to 3 s each on 4 vCPUs, summing to 22 s.", "Its runs, timed or not, include those on the perfect crystal, and any on an element, but not those behind its hull of competing phases."]}}